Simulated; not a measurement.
{"property": "how strain changes a hop's barrier", "host": "diamond", "formula": "C", "defect": "an interstitial Co", "symbol": "Co_i", "method": "Plane-wave PAW DFT, in a supercell of 256 sites with one k-point away from Γ, Gaussian smearing of 0.01 eV and no symmetry, at 0 K and without vibrations, dispersion or spin–orbit coupling. The starts are the lowest form and the highest saddle of the lowest path for long-range travel that a search with elastic bands had found in r²SCAN, without strain and with an older build. r²SCAN relaxed the atoms to 0.005 eV/Å without strain, and to 0.01 at each strain of the series. The saddle, to twice those forces, came from a minimum-mode search that tested its curvature and order once but not its ends, and was mostly followed by relaxations across that mode and our own Newton steps along it. HSE06 and PBEsol each moved the atoms again, without strain. Each method has its own lattice and elastic constants, and its cutoff's middle is 570 eV in r²SCAN, 390 eV in HSE06 and 390 eV in PBEsol. Each relaxed cell was searched for lower electronic states, with an open shell's net spin held. A strained one starts from the unstrained structure and magnetic order, so another form may come lower under strain. Dipoles come from the stress less the perfect supercell's, averaged over the defect's own symmetry. Charged formation energies have Kumagai and Oba's correction, with r²SCAN's static permittivity and its slope in the strain. Their dipoles take the band edge's own slope, in place of the program's estimated offset. A barrier is a plain difference of energies.", "known_error": "This kind missed its check against measurements. The main methods missed five measured migration volumes, all small, by 93% of their mean size on average. Only one was in a host with a gap, germanium, where r²SCAN has the right sign but over twice the size. No saddle's anisotropy was checked. A migration volume can depend on the supercell's size, mostly in oxides and Ge. In r²SCAN a larger supercell changed 13 of 77 migration volumes by over 10% and 0.5 Å³, with a median of 19% among those. Ten of them were among the 32 in oxides, and two among the five in Ge.", "definitions": "Strain and stress are positive in tension. The conventional cell's a lies along x and its b in the plane of x and y, and tensors are listed as xx, yy, zz, yz, xz and xy. The elastic dipole is minus the formation energy's slope in the strain, with the atoms' chemical potentials fixed. The relaxation volume is that energy's slope in the pressure, where 1 Å³ is 6.24 meV/GPa. It's the crystal's change of volume at a fixed number of sites. An atom's listed neighbours are only its nearest, and may leave out bonds that are over about a tenth longer. A charged defect's values depend on where its electrons go, and have the Fermi level tied to the valence band's top unless they name the conduction band. Where a strain splits either edge, dipoles and slopes take its mean. The barrier is the saddle's energy over the lowest form's, which needn't lie beside it, and leaves out the defect's formation. The migration dipole is the saddle's less the mean over the lowest form's orientations, and a positive migration volume means that pressure raises the barrier. Under biaxial strain the crystal is a film on the named plane with a free face, and under uniaxial stress a bar along the named direction with free sides, both by linear elasticity. Slopes are for the printed orientation under each equivalent plane or direction. The series takes at each sign the one that lowers the energy most, as if the defect could turn, and does so for the form and the saddle separately, so it gives the easiest copy of this hop, which needn't be enough for long-range travel. The barrier's slopes hold only while a strain splits the lowest form's orientations by less than kT.", "notes": ["Another path's top lay within 0.15 eV of this saddle, and could come lower under strain.", "This charge needn't be the stable one at a given Fermi level."], "host_crystal": {"space_group": "Fd-3m", "a_b_c_Å": {"r²SCAN": [3.56, 3.56, 3.56], "HSE06": [3.545, 3.545, 3.545], "PBEsol": [3.554, 3.554, 3.554]}, "volume_per_atom_Å3": {"r²SCAN": 5.64, "HSE06": 5.57, "PBEsol": 5.61}, "bulk_modulus_GPa": {"r²SCAN": 451, "HSE06": 471, "PBEsol": 451}, "elastic_constants_in_r²SCAN_GPa": {"C11": 1114, "C12": 120, "C44": 588}, "band_gap_eV": {"r²SCAN": 4.36, "HSE06": 5.33, "PBEsol": 4.03}, "gap_under_pressure_meV_per_GPa": {"r²SCAN": 5.2, "HSE06": 5.3, "PBEsol": 5.0}}, "lowest_form": {"charge": 1, "net_spin_μB": 2, "structure_in_r²SCAN": {"point_group_within_0.04_Å": "1", "in_words": "One Co lies between the sites, with 10 C at 1.70 to 2.02 Å. The host's other largest moves are C by 0.36 Å. The largest moments, in μB, are 1.14 on Co, 0.18 on C and 0.13 on C.", "nearest_atoms_Å": ["Co 0.00 0.00 0.00", "C -1.14 -0.77 1.01", "C 1.08 1.18 0.69", "C 0.96 -0.93 -1.18", "C -0.95 1.07 -1.11", "C -0.17 0.01 1.83", "C 0.11 -1.82 -0.26", "C 1.91 0.15 -0.14", "C -1.92 0.12 -0.10", "C 0.02 1.99 -0.17", "C -0.01 0.09 -2.02"]}, "Bader_charges_and_volumes_in_r²SCAN": "Co +0.80 e and 6.0 Å³", "elastic_dipole_eV": {"r²SCAN": [43.0, 39.6, 41.3, 0.3, -12.3, 2.2], "HSE06": [40.0, 40.0, 40.0, 0.0, 0.0, 0.0], "PBEsol": [41.6, 38.8, 40.2, 0.1, -12.3, 2.5]}, "relaxation_volume_Å3": {"r²SCAN": 14.7, "HSE06": 13.6, "PBEsol": 14.3}, "relaxation_volume_with_the_Fermi_level_at_the_conduction_band_Å3": {"r²SCAN": 15.5, "HSE06": 14.5, "PBEsol": 15.1}}, "saddle": {"charge": 1, "net_spin_μB": 2, "structure_in_r²SCAN": {"point_group_within_0.04_Å": "m", "in_words": "One Co lies between the sites, with 8 C at 1.60 to 2.08 Å. One C has 2 C at 1.38 to 1.45 Å and 1 Co at 1.60 Å, and lies 0.49 Å from a site of C, which in the perfect crystal has 4 neighbours at a mean 1.54 Å. The host's other largest moves are C by 0.32 Å and C by 0.32 Å. The largest moments, in μB, are 1.10 on Co and 0.27 on C.", "nearest_atoms_Å": ["C -0.27 -0.27 0.70", "Co 0.27 0.27 -0.70", "C -1.17 -1.17 1.25", "C 0.67 0.67 1.29", "C 0.86 -1.34 -0.78", "C -1.34 0.86 -0.78", "C 1.72 -0.30 -1.64", "C -0.30 1.72 -1.64", "C 0.69 0.69 -2.56", "C 1.57 1.57 0.22"]}, "Bader_charges_and_volumes_in_r²SCAN": "Co +0.78 e and 6.2 Å³; C -0.20 e and 6.0 Å³", "elastic_dipole_eV": {"r²SCAN": [40.8, 40.8, 52.2, -5.1, -5.1, -14.7], "HSE06": [41.5, 41.5, 52.0, -5.3, -5.3, -14.7], "PBEsol": [39.9, 39.9, 50.1, -4.7, -4.7, -14.5]}, "relaxation_volume_Å3": {"r²SCAN": 15.8, "HSE06": 15.3, "PBEsol": 15.4}, "relaxation_volume_with_the_Fermi_level_at_the_conduction_band_Å3": {"r²SCAN": 16.7, "HSE06": 16.2, "PBEsol": 16.2}}, "hop": {"largest_moves_between_its_ends": "Co by (0.6, 1.0, 0.8) Å", "barrier_eV": {"r²SCAN": 0.81, "HSE06": 0.95, "PBEsol": 1.0}, "migration_dipole_eV": {"r²SCAN": [-0.5, -0.5, 10.9, -5.1, -5.1, -14.7], "HSE06": [1.6, 1.6, 12.1, -5.3, -5.3, -14.7], "PBEsol": [-0.3, -0.3, 9.9, -4.7, -4.7, -14.5]}, "migration_volume_Å3": {"r²SCAN": 1.2, "HSE06": 1.7, "PBEsol": 1.1}, "slopes_of_the_barrier": {"meV_per_%_of_biaxial_strain": {"(0 0 1)": {"r²SCAN": 34, "HSE06": -3, "PBEsol": 31}, "(0 1 0), (1 0 0)": {"r²SCAN": -105, "HSE06": -133, "PBEsol": -97}}, "meV_per_%_of_strain_under_uniaxial_stress": {"[1 1 0]": {"r²SCAN": 165, "HSE06": 147, "PBEsol": 162}, "[1 -1 0]": {"r²SCAN": -132, "HSE06": -150, "PBEsol": -131}, "[1 0 -1], [0 1 -1]": {"r²SCAN": -104, "HSE06": -119, "PBEsol": -96}, "[0 1 1], [1 0 1]": {"r²SCAN": 0, "HSE06": -12, "PBEsol": 0}}}, "classical_rates_with_an_assumed_prefactor_of_1e13_per_s": {"at_400_°C": {"log10_of_hops_per_s": {"r²SCAN": 6.9, "HSE06": 5.9, "PBEsol": 5.5}, "factor_at_1_GPa_of_pressure": {"r²SCAN": 0.88, "HSE06": 0.83, "PBEsol": 0.89}, "range_of_the_methods_in_decades": 1.4}, "at_1000_°C": {"log10_of_hops_per_s": {"r²SCAN": 9.8, "HSE06": 9.2, "PBEsol": 9.0}, "factor_at_1_GPa_of_pressure": {"r²SCAN": 0.94, "HSE06": 0.91, "PBEsol": 0.94}, "range_of_the_methods_in_decades": 0.8}}}, "agreement_of_the_methods": "Each of the defect's volumes and slopes has 3 methods. Of the 11 that aren't close to zero, they differ on the sign of 2 (the biaxial slope for the barrier on (0 0 1) and the uniaxial slope for the barrier on [0 1 1]), and their range is a median 12% of the largest size.", "series_in_r²SCAN": {"hydrostatic_pressure": {"volume_change_%": [-1.5, 0.0, 1.5], "pressure_GPa": [6.98, 0.0, -6.57], "lowest_form": {"mean_distance_from_Co_to_its_6_nearest_C_Å": [1.777, 1.785, 1.794]}, "saddle": {"mean_distance_from_Co_to_its_3_nearest_C_Å": [1.668, 1.675, 1.681]}, "barrier_eV": [0.863, 0.812, 0.764]}, "biaxial_strain_on_(0 0 1)_unless_another_is_named": {"strain_%": [-2.0, -1.0, 0.0, 1.0, 2.0], "stress_GPa": [-26.09, -12.55, 0.0, 11.63, 22.39], "volume_change_per_unit_strain": 1.78, "lowest_form": {"plane": ["(1 0 0)", "(1 0 0)", null, "(0 1 0)", "(0 1 0)"], "mean_distance_from_Co_to_its_6_nearest_C_Å": [1.768, 1.78, 1.785, 1.794, 1.803]}, "saddle": {"plane": ["(0 0 1)", "(0 0 1)", null, "(0 1 0)", "(0 1 0)"], "mean_distance_from_Co_to_its_3_nearest_C_Å": [1.655, 1.664, 1.675, 1.682, 1.689]}, "barrier_eV": [0.807, 0.814, 0.812, 0.729, 0.649]}, "uniaxial_stress_along_[1 1 0]_unless_another_is_named": {"strain_%": [-1.0, 0.0, 1.0], "stress_GPa": [-12.31, 0.0, 11.54], "volume_change_per_unit_strain": 0.88, "lowest_form": {"direction": ["[1 0 1]", null, "[1 0 -1]"], "mean_distance_from_Co_to_its_6_nearest_C_Å": [1.781, 1.785, 1.79]}, "saddle": {"direction": ["[1 1 0]", null, "[1 -1 0]"], "mean_distance_from_Co_to_its_3_nearest_C_Å": [1.675, 1.675, 1.686]}, "barrier_eV": [0.773, 0.812, 0.839]}}, "run_times": ["r²SCAN relaxation and search for lower states of the perfect supercell, in the DFT code (256 atoms): 198 s on 8 vCPUs (AMD EPYC).", "r²SCAN relaxation and search for lower states, in the DFT code, 2 runs (257 atoms): 223 to 392 s each on 8 vCPUs (Intel Xeon).", "r²SCAN relaxations and searches for lower states under strain of the perfect supercell, in the DFT code, 8 runs (256 atoms): 145 to 320 s each on 8 vCPUs (AMD EPYC).", "r²SCAN relaxations and searches for lower states under strain, in the DFT code (257 atoms): 1,406 s on 8 vCPUs (AMD EPYC).", "r²SCAN saddle search and search for lower states, in the DFT code (257 atoms): 1,487 s on 8 vCPUs (Intel Xeon).", "r²SCAN saddle searches and searches for lower states under strain, in the DFT code (257 atoms): 4,137 s on 8 vCPUs (Intel Xeon).", "HSE06 relaxation and search for lower states of the perfect supercell, in the DFT code (256 atoms): 571 s on 8 vCPUs (AMD EPYC).", "HSE06 relaxation and search for lower states, in the DFT code (257 atoms): 27 s on one H200.", "HSE06 saddle search and search for lower states, in the DFT code (257 atoms): 122 s on one H200.", "PBEsol relaxation and search for lower states of the perfect supercell, in the DFT code (256 atoms): 39 s on 8 vCPUs (AMD EPYC).", "PBEsol relaxation and search for lower states, in the DFT code (257 atoms): 112 s on 8 vCPUs (AMD EPYC).", "PBEsol saddle search and search for lower states, in the DFT code (257 atoms): 576 s on 8 vCPUs (AMD EPYC)."]}